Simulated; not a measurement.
{"formula": "BaGeO3", "space_group": "C2/c", "property": "point defect", "of": {"defect": "interstitial O"}, "method": {"name": "DD-RSH-CAM supercell at one k-point, with the atoms held where r²SCAN left them after a search in PBEsol, and corrected for its size", "program": "VASP 6.6.1, with our DFT code for the band gap and the permittivities, and pydefect 0.10.1 for the correction"}, "notes": ["Charges from +2 to −2 were calculated, in a supercell of 90 atoms whose images lie 11.7 Å apart. There, at one mean-value k-point, away from Γ, VASP relaxed 16 defect structures with PBEsol, and then, with r²SCAN, the best at each charge that the defect held. A relaxation stops, often at its first step in the second functional, once it is predicted to gain under 4 meV more in the first or 8 meV in the second, and that gain is counted. One that runs out of steps may have up to 50 meV left. The size correction (after Kumagai and Oba) uses a static permittivity of 7.2 to 8.8 by axis.", "Only its likeliest places were calculated, so a lower one may have been missed.", "The remaining notes are on the crystal's structure and ground state.", "The gap in r²SCAN is typically 20 to 30% too narrow, by our tests."], "caution": "Some of these results are doubtful; see the notes after them.", "values": {"stable_charges": null, "transition_levels": null}, "structure": {"cell": {"a": 13.221, "b": 7.651, "c": 11.681, "beta": 111.69}, "sites": [["Ba", "4c", 0.25, 0.25, 0], ["Ba", "8f", 0.0869, 0.2404, 0.4993], ["Ge", "4e", 0, 0.8319, 0.25], ["Ge", "8f", 0.1243, 0.4577, 0.2468], ["O", "4e", 0, 0.3635, 0.25], ["O", "8f", 0.0479, 0.069, 0.8919], ["O", "8f", 0.1093, 0.3078, 0.7484], ["O", "8f", 0.1253, 0.409, 0.1037], ["O", "8f", 0.2212, 0.4085, 0.3885]], "relaxed_in": "r²SCAN", "starting_structure": "a calculated one from the Alexandria database"}, "ground_state": {"method": "r²SCAN", "program": "our DFT code", "energy_above_hull_meV_per_atom": 0, "magnetic_order": "none"}, "notes_on_the_results": {"notes": ["The defect's levels aren't settled, since at a charge of +1 a run didn't finish or didn't settle. The study goes on without counting those runs of the defect, so none of the numbers below is settled.", "VASP then ran DD-RSH-CAM on five of the defect's structures and on the perfect cell, with the atoms held. Those are the states that were stable in r²SCAN or might become so, and the hybrid hasn't tested any other charge. The valence-band top is the perfect cell's highest level, moved by r²SCAN's step from its k-point to the true top, and the gap of 7.7 eV is DD-RSH-CAM's by our DFT code. DD-RSH-CAM's share of exact exchange falls from 100% at short range to 34% at long range, which is the inverse of the crystal's electronic permittivity, and is half way between at 0.4 Å.", "Its levels in DD-RSH-CAM aren't settled, since not every run finished soundly.", "Counting from the valence-band top, the study from r²SCAN's energies, in HSE06's gap of 5.4 eV, has (+1/0) at 1.24 eV; (0/−1) at 2.71 eV; (−1/−2) at 2.74 eV. That puts (+1/0) 4.17 eV, (0/−1) 2.71 eV and (−1/−2) 2.68 eV below HSE06's conduction-band bottom.", "These further numbers aren't settled. By DD-RSH-CAM's own states, at +1, 0, −1 and −2, (+1/0) lies 3.13 eV above the valence-band top, (0/−1) lies 3.28 eV below the conduction-band bottom and (−1/−2) lies 2.97 eV below the conduction-band bottom."], "on_the_method": {"known_error": "This sort of defect wasn't checked systematically, but donors' levels deeper than 0.1 eV were 0.4 eV from measured ones on average, and anion vacancies' 0.2 eV."}}, "run_times": {"this_property": ["Our DFT code, r²SCAN DFPT permittivity and Born charges with their ground state (30 atoms, 18 k-points, further k-points of its own for the field's response): 48 s on 16 vCPUs (AMD EPYC).", "Our DFT code, RPA@r²SCAN dielectric matrix at one q-point with its ground state (30 atoms, 1 k-point, 2,290 empty bands, 100 eV screening cutoff): 57 s on 16 vCPUs (AMD EPYC).", "Our DFT code, DD-RSH-CAM single point (30 atoms, 15 k-points): 5.1 min on 16 vCPUs (Intel Xeon).", "Our DFT code, DD-RSH-CAM's screened stand-in single point with band energies (30 atoms, 15 k-points, bands at 1 k-point): 11 min on 16 vCPUs (Intel Xeon).", "Our DFT code, r²SCAN single point (30 atoms, 18 k-points): 13 s on 4 vCPUs (AMD EPYC).", "Our DFT code, HSE06 single point with band energies (30 atoms, 15 k-points, bands at 1 k-point): 3.1 min on 16 vCPUs (AMD EPYC).", "Our DFT code, r²SCAN single point with band energies (30 atoms, 42 k-points, bands at 4 k-points): 9 s on 16 vCPUs (AMD EPYC).", "Our DFT code, r²SCAN DFPT Γ-point phonons, permittivity and Born charges with their ground state (30 atoms, 18 k-points, further k-points of its own for the field's response): 1.8 min on 16 vCPUs (AMD EPYC).", "pydefect, finite-size charge corrections, 17 runs: 2 to 3 s each on 4 vCPUs (AMD EPYC), summing to 41 s.", "Its runs, timed or not, include those on the perfect crystal, and the semilocal search for the defect's structures."]}}